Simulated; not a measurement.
{"formula": "C14H12N2O4Pb", "space_group": "P-1", "property": "orbital make-up of the electronic states", "method": {"name": "r²SCAN+rVV10, with Löwdin's projections of the states", "program": "our DFT code", "known_error": "In our tests on 61 crystals, our DFT code and VASP agreed within 0.05 eV on a centre and 1 point on a share nine times in ten, but another choice of orbitals often changes a share by 10 to 60% of itself, and typically moves a centre by 0.1 eV, or by 0.3 for an early metal's d and 0.7 for a metal's p."}, "notes": ["Our DFT code projects the states on free atoms' orbitals, made orthogonal by Löwdin's method, and our own script averages over energy, so counts and shares are approximate.", "A shell's centre is the mean energy of the middle 80% of its filled states, over all its element's atoms, and its marks are the means around their 10% and 90% points. Its count includes its share of the bonds, so a formally empty shell has one too.", "Energies are from the valence-band top, and states are counted down to −12 eV, or −17 for Pb 6s. A shell may have gaps between its marks, so its centre is a mean and needn't be a level. Weight in a distant band can pull a mark far out, and the centre too.", "The shares of the highest filled and the lowest empty state are means over any states that are degenerate with them. Those within 0.3 eV can differ, since a flatter band nearby can outweigh that state.", "The rest of the states lies in shells that aren't named, such as most elements' outer s, or in no orbital, as between the atoms.", "These states are calculated without spin–orbit coupling, which would split Pb 6p.", "The remaining notes are on the crystal's structure and ground state.", "The gap in r²SCAN+rVV10 is typically 20 to 30% too narrow, by our tests."], "caution": "Some of these results are doubtful; see the notes after them.", "structure": {"cell": {"a": 6.601, "b": 7.775, "c": 13.705, "alpha": 75.46, "beta": 88.45, "gamma": 71.27}, "sites": [["N", "2i", 0.0704, 0.2442, 0.1013], ["N", "2i", 0.3425, 0.9262, 0.5977], ["H", "2i", -0.0137, 0.3529, 0.1308], ["H", "2i", -0.0119, 0.2566, 0.0366], ["H", "2i", 0.094, 0.1711, 0.3026], ["H", "2i", 0.1567, 0.9208, 0.054], ["H", "2i", 0.1901, 0.856, 0.4214], ["H", "2i", 0.1923, 0.564, 0.5128], ["H", "2i", 0.2111, 0.5698, 0.6928], ["H", "2i", 0.2526, 0.2666, 0.4664], ["H", "2i", 0.286, 0.5698, 0.3557], ["H", "2i", 0.3326, -0.0249, 0.7797], ["H", "2i", 0.3821, 0.9207, 0.5267], ["H", "2i", 0.4303, 0.811, 0.6508], ["Pb", "2i", 0.4327, 0.2648, 0.0504], ["C", "2i", 0.1172, 0.0655, 0.1708], ["C", "2i", 0.1297, 0.0466, 0.2745], ["C", "2i", 0.1655, 0.9056, 0.1346], ["C", "2i", 0.1876, 0.8687, 0.3408], ["C", "2i", 0.2273, 0.7278, 0.2013], ["C", "2i", 0.2269, 0.4347, 0.5719], ["C", "2i", 0.2329, 0.4398, 0.6721], ["C", "2i", 0.2381, 0.7092, 0.3051], ["C", "2i", 0.2627, 0.2662, 0.5455], ["C", "2i", 0.272, 0.272, 0.7472], ["C", "2i", 0.2851, 0.5581, 0.1611], ["C", "2i", 0.2843, 0.2698, 0.8555], ["C", "2i", 0.3081, 0.0966, 0.6203], ["C", "2i", 0.308, 0.1037, 0.7212], ["O", "2i", 0.2658, 0.4218, 0.8799], ["O", "2i", 0.2702, 0.5868, 0.0641], ["O", "2i", 0.3208, 0.1165, 0.9224], ["O", "2i", 0.3455, 0.3968, 0.2192]], "relaxed_in": "r²SCAN+rVV10", "starting_structure": "a measured one from the Crystallography Open Database"}, "values": {"filled_shells": {"N 2p": {"electrons_per_atom": 4.1, "centre_eV": -5.8, "lower_mark_eV": -9.5, "upper_mark_eV": -0.9}, "H 1s": {"electrons_per_atom": 0.6, "centre_eV": -6.5, "lower_mark_eV": -10.2, "upper_mark_eV": -3.7}, "Pb 6s": {"electrons_per_atom": 1.9, "centre_eV": -5.98, "lower_mark_eV": -8.8, "upper_mark_eV": -1.2}, "Pb 6p": {"electrons_per_atom": 1.0, "centre_eV": -3.58, "lower_mark_eV": -7.6, "upper_mark_eV": -1.1}, "C 2p": {"electrons_per_atom": 2.7, "centre_eV": -5.2, "lower_mark_eV": -9.9, "upper_mark_eV": -1.2}, "O 2p": {"electrons_per_atom": 4.7, "centre_eV": -3.82, "lower_mark_eV": -7.6, "upper_mark_eV": -1.4}}, "shares_within_0.3_eV_of_the_valence_band_top_percent": {"C 2p": 63, "N 2p": 33, "O 2p": 1, "the rest": 2}, "shares_within_0.3_eV_of_the_conduction_band_bottom_percent": {"C 2p": 73, "O 2p": 15, "Pb 6p": 6, "H 1s": 1, "N 2p": 1, "the rest": 5}, "shares_of_the_highest_filled_state_percent": {"C 2p": 65, "N 2p": 31, "O 2p": 1, "the rest": 2}, "shares_of_the_lowest_empty_state_percent": {"C 2p": 70, "O 2p": 14, "Pb 6p": 9, "N 2p": 1, "H 1s": 1, "the rest": 5}}, "ground_state": {"method": "r²SCAN+rVV10", "program": "our DFT code", "energy_above_hull_meV_per_atom": 144, "magnetic_order": "none"}, "notes_on_the_results": {"notes": ["What a shell has below the lowest energy that is counted, as in the 2s bands of N, O and F, is left out, so its count can be short. That limit may run through a band here, so the marks and centres of H 1s may depend on it.", "The remaining notes are on the crystal's structure and ground state.", "Its volume ends 6% smaller than in the measured structure from which it began. The calculation leaves out thermal and zero-point expansion."]}, "run_times": {"this_property": ["Our DFT code, r²SCAN+rVV10 single point with density of states (66 atoms, 48 k-points, 360-point k-mesh for the density of states): 3.5 min on 16 vCPUs (AMD EPYC)."]}}